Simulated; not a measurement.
{"formula": "Cu3Au", "space_group": "Pm-3m", "property": "relaxed structure and ground state", "method": {"name": "AM05", "program": "VASP 6.6.1", "in_general": "The crystal is relaxed with density functional theory in VASP, a plane-wave PAW code, using AM05, a GGA functional, with spin. DFT starts from a learned potential's guess (PET-MAD or PET-OMat) where that lies near the starting structure, and from the starting structure too where the guess goes far. A few collinear magnetic orders are tried wherever a moment survives, and the relaxation keeps the starting symmetry unless such an order lowers it. All this is at 0 K, for perfectly ordered crystals, without zero-point energy, spin–orbit coupling, a Hubbard U or long-range dispersion forces. VASP gives the energies, forces and stresses, and our own optimiser moves the atoms and the cell, with the stress corrected for the finite cutoff."}, "structure": {"cell": {"a": 3.711}, "sites": [["Cu", "3c", 0, 0.5, 0.5], ["Au", "1a", 0, 0, 0]], "relaxed_in": "AM05", "starting_structure": "a measured one from the Crystallography Open Database", "before_relaxation": {"space_group": "Pm-3m", "cell": {"a": 3.74}, "sites": [["Cu", "3c", 0, 0.5, 0.5], ["Au", "1a", 0, 0, 0]]}}, "values": {"volume_Å3_per_atom": 12.78, "density_g_per_cm3": 12.6, "formation_energy_eV_per_atom": -0.047, "band_gap_eV": 0.0, "magnetic_order": "none"}, "measured": ["Measured at an unlisted temperature: a = 3.740 Å (Crystal Structures, page 89, 1973; COD 9013496). The relaxed volume is 2.3% smaller."], "notes_on_the_results": {"notes": ["Relaxed Cu₃Au: space group Pm-3m, 4 atoms in the primitive cell, 12.78 Å³ per atom, 12.60 g/cm³", "Neighbours: Cu has 8 Cu at 2.62 Å and 4 Au at 2.62 Å [cuboctahedron]. Au has 12 Cu at 2.62 Å [cuboctahedron]. The shortest Au–Au distance is 3.71 Å.", "Formation energy: −0.047 eV per atom, from fcc Cu (space group Fm-3m) and fcc Au (space group Fm-3m).", "Magnetism: no moments. No lower state came from starting with parallel spins.", "Band gap (AM05): none, so it is a metal. The density of states at the Fermi level, averaged over about 0.1 eV, is 0.27 per eV per atom."]}, "run_times": {"this_calculation": ["VASP, AM05 single point, 3 runs (4 atoms, light settings): from 13 s (500 k-points) to 14 s (500 k-points, spin-polarised) on 16 vCPUs (AMD EPYC), summing to 41 s.", "The learned potential PET-OMat, finite-difference Hessian to precondition DFT's relaxation, 2 runs (4 atoms): 10 to 13 s each on 4 vCPUs (AMD EPYC).", "VASP, AM05 relaxation, 2 runs (4 atoms, 3 steps): 35 s (500 k-points) and 43 s (2,000 k-points) on 16 vCPUs.", "VASP, AM05 single point with band energies (4 atoms, 864 k-points, bands at 85 k-points): 21 s on 16 vCPUs (Intel Xeon).", "Together these used 39 vCPU-minutes."]}}